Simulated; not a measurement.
{"material": "amorphous As₁₁Te₈₉", "family": "selector and phase-change alloys", "design": {"base": "Te", "second": "As", "second_percent": 11, "third": null, "third_percent": 0, "fourth": null, "fourth_percent": 0}, "nominal_atomic_percent": {"As": 11.0, "Te": 89.0}, "method": "One cell of this glass, which learned potentials quenched from the melt and DFT then relaxed. One cell's values scatter about the glass's. The melts were cooled under a load, which was chosen to bring six trial glasses near their measured densities. So fast a quench leaves more disorder than a real glass has, and the composition may really crystallise or unmix. VASP then calculated the cells in r²SCAN+rVV10 at one k-point, without spin. A cell counts as relaxed if no force is over 0.15 eV/Å. A learned potential proposes how the ions follow a strain or a field, and directions in which it slides are pinned. That can leave one cell's modulus a fifth too high. The moduli are Voigt's averages, an upper bound. Neighbours are counted within 0.4 Å of the sum of their covalent radii but not across four-membered rings, and their means are over the atoms. The mean bond length averages each kind of bond's median. The formation energy is from the elements' crystals and molecules, whose runs had their own cutoff and k-meshes, with no correction. The electrons' responses are plain r²SCAN's. The spectrum is of independent electrons on a finer mesh, with the empty bands raised by HSE06's shift. Tauc's line is fitted where α is 100,000 to 400,000 per cm. The index is at 1550 nm, from that spectrum alone. The index leaves out the defects' absorption, below the Tauc gap or under 0.25 eV in r²SCAN. A nearly gapless cell's index can be a fifth from the others'.", "check_against_measurements": {"summary": "Against measurements on chalcogenide films and glasses, this method's mean error, and its root-mean-square error in a change, were: density 3% low and 4% (32 cases, and 1 with no value); Young's modulus 14% low and 20% (32 cases); index 7% high and 11% (18 cases); dielectric constant κ 4% high and 24% (8 cases, and 2 with no value); Tauc gap 22% low and 29% (27 cases). Over amorphous materials of all sorts, they were 1% high and 2% for 50 bond lengths, and 1% high and 13% for 53 coordination numbers. Between like materials the Tauc gap did no better than predicting no change. There were too few cases to judge dielectric constant κ. No formation energy or thermal conductivity was compared.", "properties": {"density": {"bar": "met", "least_change_taken_as_resolved": "10%"}, "Young's modulus": {"bar": "missed, with an error in a change of 20%, against a bar of 13% and 44% for predicting no change", "least_change_taken_as_resolved": "22%"}, "refractive index": {"bar": "missed, with an error in a change of 11%, against a bar of 3.5% and 22% for predicting no change", "least_change_taken_as_resolved": "13%"}, "mean bond length": {"bar": "missed, with an error in a change of 2.7% among films, against a bar of 2% and 22% for predicting no change", "least_change_taken_as_resolved": "4%"}, "mean coordination number": {"bar": "missed, with an error in a change of 13% (15% among films), against a bar of 10% and 69% for predicting no change", "least_change_taken_as_resolved": "17%"}}, "failed": {"Tauc gap, between like materials": "an error in a change of 29%, against a bar of 9% and 24% for predicting no change"}}, "atoms_in_the_cell": {"As": 10, "Te": 87}, "density_g_per_cm3": 5.722, "youngs_modulus_gpa": 17.44, "mean_coordination": 2.433, "mean_bond_length_angstrom": 2.833, "formation_energy_ev_per_atom": 0.127, "bulk_modulus_gpa": 17.214, "shear_modulus_gpa": 6.551, "failures": [], "structure_from_the_learned_potential": {"cubic_cell_side_angstrom": 14.955, "positions_angstrom": {"As": [[11.651, 11.349, 6.934], [7.11, 3.106, 2.804], [5.006, 3.128, 11.402], [8.565, 1.352, 3.91], [13.792, 0.013, 13.933], [6.254, 12.825, 4.632], [11.778, 11.644, 9.447], [14.008, 8.101, 5.444], [0.342, 5.198, 1.91], [1.396, 9.121, 1.982]], "Te": [[0.256, 2.461, 5.309], [3.38, 4.909, 8.112], [9.236, 14.808, 8.676], [9.104, 6.104, 6.878], [1.366, 9.184, 6.071], [12.274, 0.645, 5.602], [0.854, 9.607, 13.4], [9.693, 6.949, 9.649], [10.496, 2.947, 4.733], [4.072, 8.969, 7.988], [11.655, 2.991, 10.699], [7.228, 7.351, 10.848], [10.195, 9.294, 12.667], [9.01, 4.583, 11.572], [8.496, 14.829, 11.672], [13.878, 6.909, 0.442], [6.157, 9.676, 9.783], [2.369, 9.449, 11.133], [7.666, 11.889, 6.611], [8.53, 8.98, 6.518], [3.63, 9.452, 0.495], [11.666, 14.203, 9.961], [8.417, 12.051, 12.009], [2.523, 12.583, 13.784], [2.858, 0.368, 13.664], [14.614, 13.863, 11.684], [14.351, 12.976, 0.569], [11.425, 6.202, 2.315], [2.759, 3.605, 14.329], [0.735, 0.919, 2.833], [7.044, 3.214, 9.751], [13.423, 4.65, 3.703], [11.503, 1.531, 1.519], [9.855, 12.395, 2.708], [9.92, 4.036, 0.607], [5.695, 0.207, 12.318], [5.188, 14.306, 9.604], [5.188, 6.221, 2.231], [10.7, 10.016, 3.941], [3.361, 6.602, 0.189], [4.518, 12.824, 6.624], [14.694, 4.101, 7.918], [3.427, 12.853, 2.461], [12.027, 5.235, 7.325], [2.529, 14.156, 5.13], [9.983, 13.881, 6.028], [5.403, 1.187, 2.029], [12.481, 8.793, 7.453], [13.166, 14.304, 3.05], [2.322, 7.62, 3.96], [6.714, 8.326, 4.507], [6.106, 3.721, 5.233], [10.285, 6.912, 13.994], [13.527, 5.098, 13.128], [5.083, 10.713, 3.533], [11.974, 10.828, 14.274], [5.846, 4.351, 13.676], [13.916, 1.838, 9.32], [2.306, 12.944, 9.265], [7.7, 6.876, 0.599], [0.001, 3.189, 0.148], [13.951, 12.536, 6.524], [6.756, 12.594, 14.877], [4.061, 5.673, 10.74], [6.484, 8.931, 14.137], [1.147, 1.382, 11.509], [8.324, 10.566, 1.044], [4.404, 11.405, 12.078], [9.257, 11.056, 9.515], [1.452, 5.339, 11.921], [9.088, 5.477, 3.947], [1.049, 11.44, 3.114], [7.085, 1.216, 6.108], [13.632, 10.909, 12.073], [8.044, 14.669, 1.161], [1.474, 0.103, 7.688], [8.173, 2.709, 13.684], [0.212, 11.051, 8.572], [3.123, 2.932, 2.572], [5.074, 6.829, 6.619], [12.952, 7.294, 11.249], [10.588, 2.921, 8.103], [13.38, 9.534, 3.177], [3.168, 3.101, 5.392], [4.546, 1.911, 8.595], [11.155, 0.051, 14.194], [0.429, 7.195, 9.966]]}}, "structure_relaxed_by_dft": {"cubic_cell_side_angstrom": 15.094, "positions_angstrom": {"As": [[11.762, 11.411, 7.216], [7.28, 2.974, 2.612], [4.972, 3.243, 11.412], [8.742, 1.306, 3.837], [14.102, 0.122, 14.044], [6.446, 12.896, 4.651], [12.044, 11.798, 9.7], [14.299, 8.096, 5.854], [0.297, 4.995, 2.04], [1.244, 8.789, 2.204]], "Te": [[0.347, 2.755, 5.3], [3.475, 4.971, 7.807], [9.445, 14.931, 8.653], [9.34, 6.25, 6.728], [1.49, 9.311, 6.299], [12.45, 0.767, 5.569], [0.561, 9.762, 13.539], [9.589, 6.867, 9.621], [10.694, 2.988, 4.491], [4.189, 9.013, 8.179], [11.374, 3.06, 10.788], [7.222, 7.483, 11.018], [10.082, 9.989, 14.173], [9.134, 4.541, 11.562], [8.579, 15.051, 11.696], [14.543, 6.863, 0.331], [6.392, 9.767, 9.814], [2.097, 9.502, 11.307], [7.786, 12.137, 6.834], [8.749, 9.432, 6.597], [3.354, 9.212, 0.588], [11.868, 14.413, 10.014], [8.674, 12.282, 12.183], [2.542, 12.684, 13.843], [2.917, 0.338, 13.792], [14.751, 14.004, 11.781], [14.754, 13.274, 0.638], [11.663, 6.319, 2.066], [2.239, 3.656, 14.399], [0.844, 0.981, 2.797], [6.885, 3.208, 9.627], [13.481, 5.025, 3.836], [11.506, 1.806, 1.394], [9.635, 12.136, 2.948], [10.18, 4.11, 0.363], [5.742, 0.206, 12.362], [5.197, 14.472, 9.705], [5.629, 6.431, 2.644], [10.753, 9.897, 4.385], [3.525, 6.444, 0.818], [4.585, 12.998, 6.527], [15.046, 4.085, 7.947], [3.342, 12.805, 2.379], [11.956, 5.358, 7.395], [3.023, 14.538, 4.812], [10.219, 14.08, 5.996], [5.645, 0.963, 1.98], [12.58, 8.862, 7.728], [13.412, 14.575, 3.142], [2.271, 7.479, 4.316], [6.988, 8.499, 4.604], [6.291, 3.716, 4.961], [10.283, 7.267, 13.926], [13.526, 5.16, 13.307], [5.169, 10.851, 3.429], [12.469, 11.53, 0.249], [6.02, 4.465, 13.59], [14.358, 1.699, 9.114], [2.174, 13.248, 9.072], [7.692, 6.91, 0.649], [14.807, 3.001, 0.312], [13.994, 12.58, 6.54], [6.806, 12.752, 14.886], [3.788, 5.641, 10.605], [6.269, 8.807, 14.236], [1.106, 1.324, 11.426], [7.86, 10.441, 1.123], [4.367, 11.4, 12.167], [9.524, 11.068, 9.801], [1.18, 5.134, 11.763], [9.445, 5.675, 3.741], [0.709, 11.153, 3.146], [7.202, 1.219, 5.976], [13.252, 11.159, 12.697], [8.269, 14.522, 1.351], [1.328, 0.081, 7.289], [8.175, 2.673, 13.769], [0.153, 11.238, 8.647], [3.327, 2.773, 2.228], [5.334, 7.026, 6.667], [12.851, 7.35, 11.704], [10.743, 2.863, 8.1], [13.54, 9.33, 3.536], [3.25, 3.355, 5.119], [4.623, 1.885, 8.489], [11.505, 0.22, 14.15], [0.094, 7.287, 10.108]]}}, "run_times": ["melt and quench on a learned NEP in LAMMPS, and an anneal on PET-MAD-S 1.6, 6 runs (97 to 104 atoms): 796 to 1,253 s each on 4 vCPUs (AMD EPYC).", "r²SCAN+rVV10 relaxation in VASP, 6 runs (97 to 104 atoms): 1,083 to 4,008 s each on 16 vCPUs (AMD EPYC, Intel Xeon).", "a step, with no result, 4 runs: 80 to 120 s each on 16 vCPUs (AMD EPYC, Intel Xeon).", "r²SCAN+rVV10 elastic constants in VASP, 6 runs (97 to 104 atoms): 1,215 to 1,964 s each on 16 vCPUs (AMD EPYC, Intel Xeon).", "HSE06 levels in VASP, 4 runs (97 to 104 atoms): 205 to 303 s each on 16 vCPUs (AMD EPYC, Intel Xeon).", "r²SCAN optical spectrum in VASP, 4 runs (97 to 104 atoms): 552 to 1,107 s each on 16 vCPUs (AMD EPYC, Intel Xeon)."]}